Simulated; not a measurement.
{"formula": "YSeF", "space_group": "P2_1/m", "property": "point defect", "of": {"defect": "O on F's site", "site": ["F", "2e", 0.5503, 0.25, 0.0444]}, "method": {"name": "HSE06 supercell at one k-point, with the atoms held where r²SCAN left them after a search in PBEsol, and corrected for its size", "program": "VASP 6.6.1, with our DFT code for the band gap and the permittivities, and pydefect 0.10.1 for the correction"}, "notes": ["Only the nearest neighbours are listed, so longer bonds may be left out.", "The remaining notes are on the crystal's structure and ground state.", "The gap in r²SCAN is typically 20 to 30% too narrow, by our tests."], "caution": "Some of these results are doubtful; see the notes after them.", "values": {"host_band_gap_eV": 3.05, "stable_charges": [0, -1], "transition_levels": [{"charges": "0/-1", "above_valence_band_eV": 0.04, "below_conduction_band_eV": 3.01, "kind": "shallow acceptor"}]}, "structure": {"cell": {"a": 9.982, "b": 4.086, "c": 13.033, "beta": 104.73}, "sites": [["Y", "2e", 0.0389, 0.25, 0.3799], ["Y", "2e", 0.377, 0.25, 0.8864], ["Y", "2e", 0.5443, 0.25, 0.3726], ["Y", "2e", 0.8831, 0.25, 0.8609], ["Se", "2e", 0.1602, 0.25, 0.9885], ["Se", "2e", 0.3289, 0.25, 0.4819], ["Se", "2e", 0.5868, 0.25, 0.7708], ["Se", "2e", 0.7579, 0.25, 0.2642], ["F", "2e", 0.0859, 0.25, 0.2062], ["F", "2e", 0.5503, 0.25, 0.0444], ["F", "2e", 0.9128, 0.25, 0.6935], ["F", "2e", 1.0189, 0.25, 0.5501]], "relaxed_in": "r²SCAN", "starting_structure": "a calculated one from the Materials Project"}, "ground_state": {"method": "r²SCAN", "program": "our DFT code", "energy_above_hull_meV_per_atom": 12, "magnetic_order": "none"}, "notes_on_the_results": {"notes": ["Charges from +1 to −1 were calculated, in a supercell of 72 atoms whose images lie 10.0 Å apart. There, at one mean-value k-point, away from Γ, VASP relaxed ten defect structures with PBEsol, and then, with r²SCAN, the best at each charge that the defect held. A relaxation stops, often at its first step in the second functional, once it is predicted to gain under 4 meV more in the first or 8 meV in the second, and that gain is counted. One that runs out of steps may have up to 50 meV left. The size correction (after Kumagai and Oba) uses a static permittivity of 12.8 to 13.7 by axis. Of three sites it is on the one that is lowest at a charge of −1, by 0.15 and 0.16 eV in PBEsol. Its other charges were started only there, and on another site its levels may differ. Of the four sites that F has, only three were calculated.", "VASP then ran HSE06 on two of the defect's structures and on the perfect cell, with the atoms held. Those are the states that were stable in r²SCAN or might become so, and the hybrid hasn't tested any other charge. The valence-band top is the perfect cell's highest level, moved by r²SCAN's step from its k-point to the true top, and the gap of 3.1 eV is HSE06's by our DFT code.", "As the Fermi level rises through the gap, the defect's charge goes from 0 to −1. (0/−1) is shallow: no deeper state of its hole was found, and a hydrogen-like model with a calculated band mass of 0.59 free-electron masses binds it by roughly 0.045 eV. No positive state was found to be stable in the gap.", "Counting from the valence-band top, the study from r²SCAN's energies, in the same gap, has (0/−1) shallow, about 0.045 eV from the valence-band top by a hydrogen-like model.", "At a charge of −1, it has 3 Y at 2.13 to 2.17 Å and 2 F at 2.52 Å, where F had 3 Y at 2.28 to 2.33 Å and 2 F at 2.43 Å.", "In HSE06 some of the charge is in a band at a charge of 0, so that state is left out.", "These further numbers aren't settled. A state at a charge of 0 isn't counted, since some of the charge is in a band. If it is counted, then by HSE06's own states, at 0 and −1, (0/−1) lies 0.03 eV above the valence-band top. The energy of so spread a hole depends on the cell. At its one k-point, the perfect crystal's highest filled level lies 0.21 eV below the valence-band top, and the hole gains up to 0.08 eV by exchange with itself.", "A shallow level's depth isn't the hybrid's own, since the model takes its mass and permittivity from the study in r²SCAN. HSE06 often makes so wide a gap too narrow, by a few tenths of an eV or, in the widest, by over 2 eV, so levels may lie further from one edge or both than is given, and one just inside the true gap may be missed."], "on_the_method": {"known_error": "Only two deep acceptors' levels were checked, which were 0.06 and 0.13 eV deeper than measured."}}, "run_times": {"this_property": ["Our DFT code, r²SCAN single point (24 atoms, 18 k-points): 19 s on 4 vCPUs (AMD EPYC).", "Our DFT code, HSE06 single point with band energies (24 atoms, 18 k-points, bands at 2 k-points): 4.5 min on 16 vCPUs (AMD EPYC).", "Our DFT code, r²SCAN single point with band energies (24 atoms, 36 k-points, bands at 4 k-points): 11 s on 16 vCPUs (AMD EPYC).", "Our DFT code, r²SCAN DFPT Γ-point phonons, permittivity and Born charges with their ground state (24 atoms, 36 k-points, further k-points of its own for the field's response): 3.0 min on 16 vCPUs (AMD EPYC).", "pydefect, finite-size charge corrections, 10 runs: 2 to 3 s each on 4 vCPUs, summing to 22 s.", "Its runs, timed or not, include those on the perfect crystal, and the semilocal search for the defect's structures."]}}